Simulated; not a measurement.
{"fragment": "H", "formula": "H", "face": "Rh(111)", "about": "Part of a network of reactions for the thermal atomic layer deposition of Rh on itself. The slab was cut from the crystal at rev-vdW-DF2's lattice (a = 3.811 Å), and is 6.6 Å thick, with its lowest 50% of atoms held. In rev-vdW-DF2's tests of this slab with Cl, CO and an adatom, a finer k-mesh than the energies' moved an energy of adsorption by up to 0.01 eV (0.6%), a wider cell (where the site was the same) by 0.04 eV (2.1%), and more held layers by 0.06 eV (3.0%), where the percentages are of those energies' mean size. The clean slab has no moment in rev-vdW-DF2, but r²SCAN+rVV10 has a magnetic state that is 3 meV an atom lower, which isn't used.", "method": "Plane-wave PAW DFT. rev-vdW-DF2 made the structures and vibrations, from starts that learned potentials proposed, and r²SCAN+rVV10, optB88-vdW and RPBE are single points on those structures. optB88-vdW is close kin to rev-vdW-DF2, so their agreement shows little, and RPBE has no dispersion, so it binds large fragments too weakly. A star marks what is adsorbed. Each fragment is alone in its cell on a clean face, where a film that grows is crowded and rough. Energies are electronic, with no zero-point energy unless they say so. The slab is Rh64, with its lowest 32 atoms held, in a cell of 1.01 nm² by 22.5 Å, with a dipole correction. Its k-mesh is 2×2 shifted for structures and 3×3 shifted for energies, which are extrapolated from a Gaussian smearing of 0.2 eV. Each energy had a search for lower electronic states. rev-vdW-DF2's also tested for a magnet, and the other methods have spin only where it found one. Free molecules and solids were relaxed in rev-vdW-DF2 too, in cells and meshes of their own, and each method has one cutoff for them and the slab. Atoms count as bonded within 1.22 times the sum of their covalent radii plus 0.1 Å, and hollows of different stacking aren't told apart. Wavenumbers are with the slab held still, so by the reduced mass the stretch of a bond to one of its atoms is too low, by up to about half where that atom is much the lighter.", "search": "The learned potential PET-MAD relaxed 32 starts, which were made by docking it at random sites. Another learned potential relaxed 48 more starts. DFT relaxed 3 of the proposed structures.", "known_errors": ["Against 9 binding energies of H, O and small molecules on Ru, Rh and Ir, derived from measurements, the mean absolute error was 0.33 eV (29% of the mean size) in rev-vdW-DF2, 0.49 (43%) in r²SCAN+rVV10, 0.33 (29%) in optB88-vdW and 0.29 (25%) in RPBE. In rev-vdW-DF2, all of them were too strong. RPBE's error is mostly that of NH₃ and two alkanes, which it binds too weakly or not at all. In rev-vdW-DF2, 7 differences between them of over 0.2 eV (0.61 on average) were 25% off, and 100% had the right sign. So rev-vdW-DF2 missed our pass mark (0.2 eV and 25%, with differences under 50% off and 85% right in sign). Trends between faces are barely tested. No measured case had a halogen, a precursor or a large ligand, or was on Mo or a compound.", "A random 75 early fragments were searched again, about three times as hard and from another seed. In rev-vdW-DF2 that found a state over 0.1 eV lower (3% of a mean formation energy) in 6 of them, by at most 0.8 eV. The larger ones among them had had about 50 to 65 starts on PET-MAD, where later ones have 112."], "formation_energy_eV": {"reaction": "0.5 H2(g) → H*", "rev-vdW-DF2": -0.52, "r²SCAN+rVV10": -0.64, "optB88-vdW": -0.46, "RPBE": -0.37, "range": "0.27 eV, 54% of their mean size (0.18 eV without RPBE)", "signs": "agree"}, "in_rev-vdW-DF2": {"bonded": "H to 3 Rh", "bonds_to_the_slab_Å": {"H1–Rh(s)": [1.84, 1.86, 1.86]}, "bader_charge_e": -0.17, "work_function_eV": {"clean": 5.43, "with_it": 5.44}, "d_band_centre_of_the_bonded_atoms_when_clean_eV": -1.77, "largest_move_of_a_slab_atom_Å": 0.05, "wavenumbers_cm-1": "725 795 1079", "poses_and_their_eV_above_it_on_the_structures_mesh": [["H to 3 Rh", 0.0], ["H to 3 Rh", 0.03]], "structure_Å": "H1 0.00 0.00 0.98; Rh(s) 0.02 -1.59 0.02; Rh(s) -1.36 0.79 0.03; Rh(s) 1.39 0.78 0.02"}, "run_times": ["a search for a fragment's poses with the learned potential PET-MAD (65 atoms): 43 s on 16 vCPUs (AMD EPYC).", "relaxations with a learned potential, and not DFT (65 atoms): 3 s on one shared H100.", "rev-vdW-DF2 relaxation of a slab, 4 runs (64 to 65 atoms): 27 to 93 s each on 16 vCPUs (AMD EPYC).", "rev-vdW-DF2 single point on a slab, with a search for lower electronic states, 3 runs (64 to 65 atoms): 21 to 254 s each on 16 vCPUs (AMD EPYC).", "r²SCAN+rVV10 single point on a slab, with a search for lower electronic states, 2 runs (64 to 65 atoms): 103 to 107 s each on 16 vCPUs (AMD EPYC).", "optB88-vdW single point on a slab, with a search for lower electronic states, 2 runs (64 to 65 atoms): 37 to 43 s each on 16 vCPUs (AMD EPYC).", "RPBE single point on a slab, with a search for lower electronic states, 2 runs (64 to 65 atoms): 26 to 28 s each on 16 vCPUs (AMD EPYC).", "rev-vdW-DF2 force constants of an adsorbate by finite differences in the DFT code (65 atoms): 61 s on 16 vCPUs (AMD EPYC)."]}